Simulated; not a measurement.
{"title": "Dissociative adsorption, on bare α-Al₂O₃(0001): H₂S dissociates at a bond to H", "sort": "dissociative adsorption", "process": "Steps of this sort occur in chemical vapour and atomic layer deposition. These molecules and this surface are one of many combinations that were calculated for comparison, and need not be a working process.", "equation": "H₂S → SH* + H*", "notation": "A star marks what is bound to the surface.", "surface": "bare α-Al₂O₃(0001)", "molecules": ["H₂S, hydrogen sulfide"], "series": [{"series": "on several surfaces: H₂S dissociates at a bond to H", "what_changes": "the surface", "here": "bare α-Al₂O₃(0001)"}, {"series": "on bare α-Al₂O₃(0001): HY dissociates at a bond to H", "what_changes": "the molecule HY", "here": "H₂S"}], "method": {"slab": "The slab was cut from the bulk crystal, with 4 Al–O₃–Al layers, of which the lowest is held. Its back is bare and relaxed. The cell has r²SCAN+rVV10's own lattice constants. For this record DFT relaxed all but the 35 held atoms of the slab's 140 (Al₅₆O₈₄), in a periodic cell of 12.58 by 12.58 Å at 120° (1.37 nm²) that is 25 Å high.", "dft": "Plane-wave PAW DFT in our DFT code, with a cutoff of 540 eV (around which the plane waves fade out), the Γ point alone, Gaussian smearing of 0.01 eV and a dipole correction. Each gas is one molecule in a box, at the same cutoff. Structures were converged on r²SCAN+rVV10's own forces, to 0.03 eV/Å unless a doubt says otherwise, by our optimiser, in which a learned potential only chooses the next point. Each energy is then a single point with a search for lower electronic states, magnetic ones included. The values in HSE06-D3(BJ), rev-vdW-DF2, RPBE and ωB97M-V are such single points on r²SCAN+rVV10's structures, and not those methods' own minima or saddles. RPBE has no dispersion term, so can put a state that dispersion binds, as it does a large adsorbed molecule, far too high.", "search": "Paths were searched with the potential PET-MAD (PET-MAD-S 1.6, learned from r²SCAN without spin), with D3(BJ) added. From 3 choices of reacting atoms it relaxed 193 poses with the bonds half made, tried to climb from 7 of them to saddles, and drove the bonds from 20 other starts, and found 24 paths, repeats included. The choices were of these sorts: with the molecule's H brought to an O atom bonded to three Al, and its S to an Al atom bonded to three O, across the bond between those; with the molecule's H brought to an O atom bonded to three Al, and its S to an Al atom bonded to three O. A second learned potential made 126 further searches for saddles and relaxed 200 poses of the adsorbed gas. 7 of the lowest paths were then tried in DFT. The record gives one that runs downhill from the gas if there is one, and otherwise the lowest, preferring those without side reactions. Each saddle has a negative curvature in DFT, and was followed down on both sides. A lower path, or another reaction altogether, may exist. Any barrier between the gas and the path's start wasn't searched for in DFT.", "zero_point_terms": "They are harmonic, from the vibrations of 11 atoms at and around the reacting bonds, with all the others held. Each is for r²SCAN+rVV10's own states, and needn't suit a method whose value is between others.", "warnings": "The optimiser's points go through the program's interface for dynamics, which can warn of a trajectory's energy whenever the search jumps to an unrelated structure. A real change of electronic state at a given structure shows against its single point, and is then listed as a doubt."}, "known_errors": ["This sort of step missed our check against measurements. Against 2 measured activation energies of water's and methanol's sticking on Si(001), with zero-point terms added, r²SCAN+rVV10 was off by 0.45 eV on average (123% of their mean size), and too low in each. On the same structures the error was 0.27 eV (74%) in HSE06-D3(BJ), 0.33 eV (92%) in rev-vdW-DF2, 0.15 eV (40%) in RPBE. An apparent activation energy of sticking is only a rough measure of the saddle's energy from the gas. No precursor was checked.", "In 97 random steps of this kind, searched with one potential, a second search with twice the tries found a path more than 0.1 eV lower, or one with no barrier, in 16, where barriers averaged 0.9 eV. Three slower ones hadn't ended, and neither search can find a mechanism that wasn't among its routes.", "On our structures, mostly of non-metals, VASP's single points repeated 133 of r²SCAN+rVV10's barriers to 0.008 eV on average (1% of their mean size), and 159 reaction energies to 0.012 eV (1%). A finer k-mesh moved such values by under 0.01 eV on average (under 1%), and by 0.17 eV at most.", "Energies are electronic ones, extrapolated to no smearing, with no zero-point, thermal or entropy terms and no spin–orbit coupling. They hold for this slab and coverage, and the slab's size wasn't varied for this case."], "reacting_bonds": {"site_and_mechanism": "with the molecule's H brought to an O atom bonded to three Al, and its S to an Al atom bonded to three O", "bonds_to_form": ["H142–O125", "S141–Al139"], "bonds_to_break": ["H142–S141"]}, "outcome": "One saddle was found on the path.", "values": [{"quantity": "barrier", "definition": "The energy of the saddle less that of the path's start.", "eV": {"r²SCAN+rVV10": 0.05, "HSE06-D3(BJ)": 0.05, "rev-vdW-DF2": 0.05, "RPBE": 0.09, "ωB97M-V": 0.18}, "agreement": "The slab's 4 methods with dispersion span 0.13 eV.", "zero_point_term_to_add_eV": {"r²SCAN+rVV10": -0.06}}, {"quantity": "saddle's energy from the gas", "definition": "The energy of the saddle less that of the reactants apart. It's negative where the saddle lies below the gas's level.", "eV": {"r²SCAN+rVV10": -0.95, "HSE06-D3(BJ)": -1.03, "rev-vdW-DF2": -0.87, "RPBE": -0.41, "ωB97M-V": -0.75}, "agreement": "The slab's 4 methods with dispersion agree on the sign, and span 0.28 eV, or 29% of r²SCAN+rVV10's value. RPBE, without dispersion, has the same sign as r²SCAN+rVV10.", "zero_point_term_to_add_eV": {"r²SCAN+rVV10": 0.03}}, {"quantity": "reverse barrier", "definition": "The energy of the saddle less that of the path's end.", "eV": {"r²SCAN+rVV10": 0.52, "HSE06-D3(BJ)": 0.55, "rev-vdW-DF2": 0.42, "RPBE": 0.58, "ωB97M-V": 0.64}, "agreement": "The slab's 4 methods with dispersion span 0.22 eV, or 42% of r²SCAN+rVV10's value.", "zero_point_term_to_add_eV": {"r²SCAN+rVV10": -0.12}}, {"quantity": "adsorption energy", "definition": "The energy of the path's start less that of the reactants apart. It's negative where the gas binds, before it reacts. Only places near the reacting sites were searched.", "eV": {"r²SCAN+rVV10": -1.01, "HSE06-D3(BJ)": -1.07, "rev-vdW-DF2": -0.92, "RPBE": -0.51, "ωB97M-V": -0.93}, "agreement": "The slab's 4 methods with dispersion agree on the sign, and span 0.15 eV, or 15% of r²SCAN+rVV10's value. RPBE, without dispersion, has the same sign as r²SCAN+rVV10.", "zero_point_term_to_add_eV": {"r²SCAN+rVV10": 0.09}}, {"quantity": "reaction energy", "definition": "The energy of the path's end less that of the reactants apart. It's negative where the step releases energy. The product is the minimum in which this path ends, and may not be the lowest.", "eV": {"r²SCAN+rVV10": -1.47, "HSE06-D3(BJ)": -1.58, "rev-vdW-DF2": -1.29, "RPBE": -0.99, "ωB97M-V": -1.39}, "agreement": "The slab's 4 methods with dispersion agree on the sign, and span 0.29 eV, or 20% of r²SCAN+rVV10's value. RPBE, without dispersion, has the same sign as r²SCAN+rVV10.", "zero_point_term_to_add_eV": {"r²SCAN+rVV10": 0.15}}, {"quantity": "reaction energy to the lowest product found", "definition": "The same equation's energy, to the lowest product of a separate search over sites and conformers, which a learned potential proposed and DFT relaxed. No path to that product was calculated. This case's series take this value. Its route or site, before it relaxed: with the molecule's H brought to an O atom bonded to three Al, and its S to an Al atom bonded to three O, across the bond between those. In it O125 is bonded to H142, Al138, Al111 and Al104; Al138 is bonded to O129, O117, O125 and S141; S141 is bonded to H143 and Al138; H142 is bonded to O125.", "eV": {"r²SCAN+rVV10": -1.61, "HSE06-D3(BJ)": -1.69, "rev-vdW-DF2": -1.48, "RPBE": -1.19, "ωB97M-V": -1.57}, "agreement": "The slab's 4 methods with dispersion agree on the sign, and span 0.21 eV, or 13% of r²SCAN+rVV10's value. RPBE, without dispersion, has the same sign as r²SCAN+rVV10."}], "rate_constants": {"about": "log₁₀ of rates in s⁻¹ over one saddle at one site, by harmonic transition-state theory. Each takes its method's energies, and r²SCAN+rVV10's quantum vibrations of the atoms that the zero-point terms cover, with those under 50 cm⁻¹ raised to that. The spread is that of the methods with dispersion. It isn't the whole error, since tunnelling, other paths, anharmonic motion and the other atoms' entropy are left out. None is given where a barrier is too low for the theory, or from a molecule that the method binds by under 3kT. They haven't been checked against measurements, and aren't rates of growth or etching.", "tables": [{"of": "From the path's start over the saddle. The molecule can desorb instead, so this doesn't rank gases by how readily they react.", "rates": [{"celsius": 100, "log10_per_second": {"r²SCAN+rVV10": null, "HSE06-D3(BJ)": null, "rev-vdW-DF2": null, "RPBE": 11.5, "ωB97M-V": 10.4}}, {"celsius": 200, "log10_per_second": {"r²SCAN+rVV10": null, "HSE06-D3(BJ)": null, "rev-vdW-DF2": null, "RPBE": 11.6, "ωB97M-V": 10.7}}, {"celsius": 300, "log10_per_second": {"r²SCAN+rVV10": null, "HSE06-D3(BJ)": null, "rev-vdW-DF2": null, "RPBE": 11.7, "ωB97M-V": 10.9}}, {"celsius": 400, "log10_per_second": {"r²SCAN+rVV10": null, "HSE06-D3(BJ)": null, "rev-vdW-DF2": null, "RPBE": 11.7, "ωB97M-V": 11.1}}]}, {"of": "Backwards from the path's end over the saddle.", "rates": [{"celsius": 100, "log10_per_second": {"r²SCAN+rVV10": 7.0, "HSE06-D3(BJ)": 6.5, "rev-vdW-DF2": 8.3, "RPBE": 6.1, "ωB97M-V": 5.3}, "spread_in_decades": 3.0}, {"celsius": 200, "log10_per_second": {"r²SCAN+rVV10": 8.1, "HSE06-D3(BJ)": 7.7, "rev-vdW-DF2": 9.1, "RPBE": 7.4, "ωB97M-V": 6.8}, "spread_in_decades": 2.3}, {"celsius": 300, "log10_per_second": {"r²SCAN+rVV10": 8.8, "HSE06-D3(BJ)": 8.5, "rev-vdW-DF2": 9.7, "RPBE": 8.3, "ωB97M-V": 7.7}, "spread_in_decades": 2.0}, {"celsius": 400, "log10_per_second": {"r²SCAN+rVV10": 9.3, "HSE06-D3(BJ)": 9.1, "rev-vdW-DF2": 10.1, "RPBE": 8.9, "ωB97M-V": 8.4}, "spread_in_decades": 1.7}]}]}, "notes": ["In the potential, 7 of the 24 paths that were found reached the product with no saddle."], "states": {"about": "All of these are r²SCAN+rVV10's, unless a key names another method. An atom's number is its place in the cell, and a bonded neighbour is any atom within about 1.3 times the sum of the covalent radii, which at a saddle can be a mere contact. Energies count from the surface before the step, with any arriving gas far away. An imaginary wavenumber is from DFT's curvature along a direction that the optimiser's model gave, so its size is a lower limit. Stiff vibrations are the harmonic ones above 1300 cm⁻¹, of the atoms around the reacting bonds alone. A slab's gap and edges are those of the whole thin slab at its k-points, surface states and underside included, so they aren't the material's own. Where a molecule has no bound empty level, its LUMO is a state of its box. The dipole is the whole cell's, and is positive where its positive end is on top.", "in_order": [{"state": "the surface before the step", "is": "a minimum", "bonded_neighbours_Å": {"O125": "Al138 1.69, Al111 1.80, Al104 1.89", "Al139": "O126 1.69, O130 1.69, O118 1.69"}, "bader_charges_e": {"O125": -1.71, "Al139": 2.55}, "gap_eV": {"r²SCAN+rVV10": 5.37, "HSE06-D3(BJ)": 6.18}, "band_edges_from_the_vacuum_eV": {"r²SCAN+rVV10": {"highest_filled": -6.65, "lowest_empty": -1.29}, "HSE06-D3(BJ)": {"highest_filled": -7.37, "lowest_empty": -1.19}}, "dipole_e_Å": 0.01}, {"state": "the arriving gas", "is": "a molecule of H₂S", "lengths_Å": {"H142–S141": 1.34}, "stiff_vibrations_per_cm": [2703, 2716], "bonded_neighbours_Å": {"S141": "H143 1.34, H142 1.34", "H142": "S141 1.34"}, "bader_charges_e": {"S141": 0.05, "H142": -0.03}, "homo_lumo_gap_eV": {"r²SCAN+rVV10": 6.17, "HSE06-D3(BJ)": 6.44}}, {"state": "the path's start", "is": "a minimum", "energy_eV": -1.01, "lengths_Å": {"H142–O125": 2.08, "S141–Al139": 2.44, "H142–S141": 1.37}, "stiff_vibrations_per_cm": [2389, 2680], "bonded_neighbours_Å": {"O125": "Al138 1.70, Al111 1.82, Al104 1.93", "Al139": "O126 1.71, O130 1.71, O118 1.71, S141 2.44", "S141": "H143 1.35, H142 1.37, Al139 2.44", "H142": "S141 1.37"}, "bader_charges_e": {"O125": -1.7, "Al139": 2.55, "S141": -0.16, "H142": 0.15, "sum over the atoms from the gas": 0.01}, "gap_eV": {"r²SCAN+rVV10": 5.22, "HSE06-D3(BJ)": 6.02}, "dipole_e_Å": 0.25}, {"state": "the saddle", "is": "a saddle", "energy_eV": -0.95, "lengths_Å": {"H142–O125": 1.46, "S141–Al139": 2.39, "H142–S141": 1.52}, "angles_deg": {"S141–H142–O125": 166, "H142–S141–Al139": 75}, "imaginary_wavenumber_per_cm": 329, "stiff_vibrations_per_cm": [2687], "bonded_neighbours_Å": {"O125": "Al138 1.74, Al111 1.84, Al104 1.96", "Al139": "O126 1.72, O130 1.72, O118 1.72, S141 2.39", "S141": "H143 1.34, H142 1.52, Al139 2.39", "H142": "S141 1.52"}, "bader_charges_e": {"O125": -1.63, "Al139": 2.55, "S141": -0.43, "H142": 0.37, "sum over the atoms from the gas": -0.07}, "gap_eV": {"r²SCAN+rVV10": 5.18, "HSE06-D3(BJ)": 6.02}, "dipole_e_Å": -0.09}, {"state": "the path's end", "is": "a minimum", "energy_eV": -1.47, "lengths_Å": {"H142–O125": 0.97, "S141–Al139": 2.23, "H142–S141": 3.06}, "stiff_vibrations_per_cm": [2686, 3670], "bonded_neighbours_Å": {"O125": "H142 0.97, Al138 1.82, Al111 1.89, Al104 2.03", "Al139": "O126 1.75, O130 1.76, O118 1.77, S141 2.23", "S141": "H143 1.34, Al139 2.23", "H142": "O125 0.97"}, "bader_charges_e": {"O125": -1.54, "Al139": 2.54, "S141": -0.76, "H142": 0.64, "sum over the atoms from the gas": -0.17}, "gap_eV": {"r²SCAN+rVV10": 3.84, "HSE06-D3(BJ)": 4.43}, "dipole_e_Å": -0.63, "other_bonds_since_the_reactants": "O82–Al138, O89–Al138 and O97–Al138 formed"}]}, "structures": {"about": "Positions in Å of the reacting groups and the atoms that hold them, with the vacuum along +z. The slab is periodic in its plane, so two bonded atoms may be printed a cell apart. The minima and saddles are r²SCAN+rVV10's.", "the path's start": "Al104 10.77 2.10 11.47; Al111 8.08 1.58 11.75; O118 10.53 3.57 12.58; O125 9.59 1.16 12.67; O126 8.71 5.78 12.63; O130 7.70 3.10 12.58; Al138 9.88 -0.52 12.66; Al139 8.98 4.15 13.03; S141 9.07 3.21 15.28; H142 9.40 2.15 14.49; H143 10.36 3.50 15.54", "the saddle": "Al104 10.77 2.13 11.45; Al111 8.06 1.60 11.74; O118 10.53 3.59 12.54; O125 9.58 1.17 12.68; O126 8.72 5.75 12.64; O130 7.69 3.12 12.56; Al138 9.87 -0.51 12.34; Al139 8.99 4.11 13.11; S141 9.18 2.81 15.10; H142 9.47 1.85 13.96; H143 10.49 3.04 15.33", "the path's end": "Al104 10.79 2.15 11.41; Al111 8.03 1.61 11.75; O118 10.49 3.55 12.55; O125 9.60 1.09 12.65; O126 8.72 5.74 12.59; O130 7.72 3.12 12.58; Al138 9.87 -0.61 12.06; Al139 8.98 4.14 13.25; S141 9.02 3.69 15.44; H142 9.77 1.39 13.56; H143 10.26 4.17 15.62"}, "run_times": ["search for the step's paths with the learned potential PET-MAD and D3(BJ) (143 atoms): 3,319 s on 16 vCPUs (AMD EPYC).", "first guesses at the step's saddles with the learned potential PET-MAD and D3(BJ) (143 atoms): 368 s on 16 vCPUs (AMD EPYC).", "searches for saddles and their ends with a learned potential, and not DFT, 3 runs (143 atoms): 5 to 59 s each on one shared H100.", "turning groups about their bonds, with no energies: 2 s on 4 vCPUs (Intel Xeon).", "relaxations with a learned potential, and not DFT, 2 runs (143 atoms): 24 to 48 s each on one shared H100.", "checks of the proposed structures with the learned potential PET-MAD and D3(BJ), 2 runs (143 atoms): 29 to 253 s each on 8 vCPUs (AMD EPYC).", "r²SCAN+rVV10 relaxation in our DFT code, with the learned potential PET-MAD choosing the steps, 9 runs (140 to 143 atoms): 44 to 148 s each on 16 vCPUs (AMD EPYC, AMD EPYC 9755, Intel Xeon, Intel Xeon 6975P-C).", "r²SCAN+rVV10 single point in our DFT code, with a search for lower electronic states, 12 runs (140 to 143 atoms): 43 to 112 s each on 16 vCPUs (AMD EPYC, Intel Xeon).", "r²SCAN+rVV10 relaxation of a molecule in our DFT code, with the learned potential PET-MAD choosing the steps (3 atoms): 14 s on 8 vCPUs (AMD EPYC).", "r²SCAN+rVV10 single point of a molecule in our DFT code, with a search for lower electronic states (3 atoms): 20 s on 8 vCPUs (AMD EPYC).", "r²SCAN+rVV10 search for saddles and their ends in our DFT code, with the learned potential PET-MAD choosing the steps (143 atoms): 1,501 s on 16 vCPUs (Intel Xeon 6975P-C).", "search for the lowest product with the learned potential PET-MAD and D3(BJ) (143 atoms): 520 s on 16 vCPUs (AMD EPYC).", "rev-vdW-DF2 single point in our DFT code, with a search for lower electronic states, 2 runs (140 to 143 atoms): 53 to 74 s each on 16 vCPUs (AMD EPYC, Intel Xeon).", "RPBE single point in our DFT code, with a search for lower electronic states, 2 runs (140 to 143 atoms): 35 to 59 s each on 16 vCPUs (AMD EPYC, Intel Xeon).", "HSE06-D3(BJ) single point in our DFT code, with a search for lower electronic states (143 atoms): 210 s on 16 vCPUs (AMD EPYC).", "ωB97M-V single point in our DFT code, with a search for lower electronic states (143 atoms): 706 s on 16 vCPUs (Intel Xeon).", "rev-vdW-DF2 single point of a molecule in our DFT code, with a search for lower electronic states (3 atoms): 12 s on 8 vCPUs (AMD EPYC).", "RPBE single point of a molecule in our DFT code, with a search for lower electronic states (3 atoms): 6 s on 8 vCPUs (AMD EPYC).", "HSE06-D3(BJ) single point of a molecule in our DFT code, with a search for lower electronic states (3 atoms): 11 s on 8 vCPUs (AMD EPYC).", "ωB97M-V single point of a molecule in our DFT code, with a search for lower electronic states (3 atoms): 30 s on 8 vCPUs (AMD EPYC).", "HSE06-D3(BJ) single point in our DFT code, with a search for lower electronic states (140 atoms): 16 s on one H200.", "ωB97M-V single point in our DFT code, with a search for lower electronic states (140 atoms): 21 s on one H200.", "rev-vdW-DF2 single points on 3 structures in our DFT code, with a search for lower electronic states (143 atoms): 129 s on 16 vCPUs (AMD EPYC).", "RPBE single points on 3 structures in our DFT code, with a search for lower electronic states (143 atoms): 101 s on 16 vCPUs (AMD EPYC).", "HSE06-D3(BJ) single points on 3 structures in our DFT code, with a search for lower electronic states (143 atoms): 697 s on 16 vCPUs (Intel Xeon).", "ωB97M-V single points on 3 structures in our DFT code, with a search for lower electronic states (143 atoms): 1,605 s on 16 vCPUs (AMD EPYC 9R45).", "r²SCAN+rVV10 force constants by finite differences in our DFT code, 4 runs (140 to 143 atoms): 471 to 1,611 s each on 16 vCPUs (AMD EPYC, Intel Xeon).", "r²SCAN+rVV10 force constants by finite differences in our DFT code (3 atoms): 31 s on 8 vCPUs (AMD EPYC)."]}